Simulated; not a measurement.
{"formula": "La2ZnSi", "space_group": "Imm2", "property": "optical response and colour of a metal", "method": {"name": "r²SCAN", "program": "dft", "known_error": "In our tests on 21 metals, its reflectance near 633 nm missed the measured one by 4 percentage points in the median, but by 19 to 28 in copper, TiN and AuAl₂, and in an earlier test by 38 in VN."}, "notes": ["The spectrum is that of independent particles, without local fields or spin–orbit coupling. The free electrons' damping isn't calculated, but taken as 0.1 eV. The transitions between bands are smeared by 0.1 eV, and their lifetimes, which would smooth peaks and dips, are left out.", "A reflectance is a flat surface's at normal incidence, and the colour is that of its mirror reflection in daylight. They and ε are means over polarisations. The film is free-standing and has that mean ε, and the sunlight is AM1.5G. The sphere is far smaller than the wavelength, and a value for a range is a mean over photon energy.", "r²SCAN misplaces the f levels of La, so the transitions from or to them are unreliable.", "The lowest plasmon is taken as the first energy at which ε₁ rises through zero with an ε₂ under 2, or under 5 if that zero is sharp. The strongest peak of energy loss can lie far higher. Over 8 eV ε₁ often grazes zero, so the plasmon can be many eV wide, and another zero could have counted. Its energy hasn't been tested against measurement."], "structure": {"cell": {"a": 3.987, "b": 4.725, "c": 10.571}, "sites": [["La", "2a", 0, 0, 0], ["La", "2b", 0, 0.5, 0.2175], ["Zn", "2a", 0, 0, 0.4305], ["Si", "2b", 0, 0.5, 0.7852]], "relaxed_in": "r²SCAN", "starting_structure": "a calculated one from the Alexandria database"}, "values": {"unscreened_plasma_energy_of_free_electrons_eV": 3.41, "least_unscreened_plasma_energy_over_polarisations_eV": 3.19, "polarisation_of_plasmon_and_onset": "along a", "lowest_plasmon_eV": 12.65, "interband_onset_eV": null, "reflectance_percent": {"450 nm": 56, "550 nm": 59, "633 nm": 60, "650 nm": 60}, "permittivity_at_633_nm": {"ε1": -2.5, "ε2": 26}, "interband_ε2": {"0.5 eV": 27, "0.75 eV": 41, "1 eV": 39, "1.25 eV": 33, "1.5 eV": 30, "2 eV": 25, "3 eV": 13, "5 eV": 8.2}, "plasmonic_quality_−ε1/ε2_at_633_nm": 0.1, "colour_CIELAB": {"L*": 81, "a*": -1, "b*": 3, "C*": 3}, "sunlight_absorbed_by_an_opaque_piece_percent": 41, "daylight_through_a_10_nm_film_percent": 20, "width_of_hyperbolic_range_eV": 0.0, "absorption_of_a_small_sphere_in_water_um2_per_um3": {"400 to 700 nm": 15, "700 to 1350 nm": 4.1}, "mean_interband_ε2_from_800_to_2500_nm": 35}, "ground_state": {"method": "r²SCAN", "program": "dft", "energy_above_hull_meV_per_atom": 61, "magnetic_order": "none"}, "notes_on_the_results": {"notes": ["The free electrons' plasma energy is 3.41 eV (3.7 along a, 3.2 along b and 3.3 along c). The plasmon is given for light polarised along a, where the crystal conducts best. That polarisation's ε₁ first rises through zero at 0.52 eV, but with an ε₂ of 35 that is too damped to count as a plasmon. The lowest zero that is sharp, or has little loss, is the plasmon at 12.65 eV.", "Up to 8 eV, the mean ε₂ of the transitions between bands has a local peak of 43 at 0.9 eV. For light polarised along a, the ε₂ of the transitions between bands is already over 1 at 0.3 eV, the lowest energy that is looked at, so no onset is given. A clear window, in which it stays under 1 just above the plasmon, is looked for only where the plasmon lies under 5 eV.", "At 633 nm, by axis, ε is −3.3 + 23i along a, 3.8 + 25i along b and −8.1 + 32i along c. Depending on the polarisation, it reflects 58% along a, 55% along b and 66% along c, a contrast of 11 points.", "The absorption of a small sphere of it in water has no strong, clear peak between 0.5 and 5 eV, but rises to 67 μm² per μm³ by 5 eV. The sphere's plasmon needs ε₁ near −3.5 and a small ε₂.", "From 1.63 eV to 2.12 eV, ε₁ is negative for one polarisation and positive for another, and that is the widest of several such stretches. But to count as hyperbolic it has to be larger in size than ε₂ in both, and no such range is 0.05 eV wide. Within that stretch it comes nearest at 1.89 eV, where ε is −3.7 + 24i along a, 4.8 + 25i along b and −6.7 + 34i along c.", "The remaining notes are on the crystal's structure and ground state.", "Another structure of this formula, one from Alexandria in space group P2_1/m, lies 47 meV per atom below the crystal."]}, "run_times": {"this_property": ["r²SCAN single point with independent-particle optics (4 atoms, 576 k-points, 73 bands, k·p interpolation between the k-points): 57 s on 4 vCPUs (Intel Xeon)."]}}